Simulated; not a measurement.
{"formula": "CaYAl3O7", "space_group": "P2_1", "property": "piezoelectric response", "method": {"name": "r²SCAN, from the Berry phases and stresses of strained cells, the Born charges and the vibrations at Γ, at 0 K", "program": "dft", "known_error": "In our tests of r²SCAN on three crystals like wurtzite, d₃₃ was 2 to 20% from the measured one, and a soft crystal's coefficients, or those whose electrons' and atoms' parts largely cancel, can be much further off."}, "notes": ["The coefficients are the independent ones of one domain, in Voigt's notation, with x along a and y in the plane of a and b. e is for a held strain, and d for a free crystal. Both change sign in the inverted crystal.", "The remaining notes are on the crystal's structure and ground state.", "The gap in r²SCAN is typically 20 to 30% too narrow, by our tests."], "caution": "Some of these results are doubtful; see the notes after them.", "values": {"largest_longitudinal_e_C_per_m2": 0.57, "largest_longitudinal_d_pC_per_N": null, "largest_shear_d_pC_per_N": null, "size_of_hydrostatic_d_pC_per_N": 1.2, "largest_longitudinal_g_mV_m_per_N": 75.0, "largest_thickness_coupling_k2_percent": 1.3, "largest_shear_thickness_coupling_k2_percent": null, "largest_clamped_film_e31f_C_per_m2": 1.21, "largest_harvesting_figure_GPa": null, "e_C_per_m2": {"e14": 0.01, "e16": 0.14, "e21": -0.07, "e22": -0.16, "e23": -0.3, "e25": 0.37, "e34": 0.0, "e36": 0.95}, "d_pC_per_N": null, "elastic_constants_GPa": {"C11": 222, "C12": 67.5, "C13": 71.0, "C22": 208, "C23": 94.4, "C33": 211, "C44": 82.6, "C55": 49.1, "C66": 28.8, "C15": -5.1, "C25": -1.0, "C35": -3.6, "C46": -3.1}}, "structure": {"cell": {"a": 5.044, "b": 7.675, "c": 7.693, "beta": 90.68}, "sites": [["Ca", "2a", 0.0224, 0, 0.0817], ["Y", "2a", 0.0063, 0.6798, 0.4053], ["Al", "2a", 0.4621, 0.1967, 0.8902], ["Al", "2a", 0.4545, 0.4851, 0.6027], ["Al", "2a", 0.5007, 0.8398, 0.7414], ["O", "2a", 0.2028, 0.9839, 0.4044], ["O", "2a", 0.1964, 0.6991, 0.1276], ["O", "2a", 0.2769, 0.4216, 0.4126], ["O", "2a", 0.2976, 0.0064, 0.8197], ["O", "2a", 0.3068, 0.3491, 0.7543], ["O", "2a", 0.3019, 0.6874, 0.6325], ["O", "2a", 0.3246, 0.2351, 0.093]], "relaxed_in": "r²SCAN", "starting_structure": "a calculated one from the Materials Project"}, "ground_state": {"method": "r²SCAN", "program": "dft", "energy_above_hull_meV_per_atom": 30, "magnetic_order": "none"}, "notes_on_the_results": {"notes": ["Strain coefficients, for a free crystal, as calculated but too unsure to count: d₁₄ = 0.3, d₁₆ = 4.9, d₂₁ = 0.4, d₂₂ = −0.3, d₂₃ = −1.3, d₂₅ = 7.5, d₃₄ = 1.2 and d₃₆ = 33.2 pC/N.", "The longitudinal e is largest in size along (x, y, z) = (−0.50, 0.61, 0.61), at −0.57 C/m². Of that, −0.01 comes from the electrons with the atoms held, and −0.56 from the atoms' shifts.", "A plate's most nearly longitudinal thickness vibration has a coupling k² of up to 1.3%, with the plate's normal along (x, y, z) = (−0.60, 0.58, 0.55). Along it, the static permittivity with the cell held is 11.8, and the stiffness against stretching is 199 GPa. A shear thickness vibration's k² is too unsure to count as a result, since a small error in the forces would change it by more than a quarter.", "In a film that its substrate holds in the plane, the transverse coefficient e₃₁,f, which is the charge on its faces for a stretch in the plane, is up to 1.21 C/m² in size, with the film's normal along (x, y, z) = (0.46, 0.46, 0.76). With that normal, e₃₁,f is −1.21 C/m² for a stretch along (x, y, z) = (0.76, −0.65, −0.07), against +0.17 for one across that. Of the −1.21, −0.03 comes from the electrons with the atoms held, and −1.18 from the atoms' shifts, to which the vibration at 43 cm⁻¹ (43% O, 38% Ca and 19% Y, by kinetic energy) gives −0.71. Its square over the permittivity is too unsure to count as a result, since a small error in the forces would change that by more than a quarter.", "The strain coefficients d are too unsure to count one by one, since together they would change by more than a quarter with C₁₁, C₂₂, … C₆₆ each 1 GPa stiffer and the vibrations stiffer by their likely error. Most of that change comes from the vibrations, the lowest of which is at 43 cm⁻¹. So stiffened, the largest longitudinal d would be 6.3 pC/N and the largest shear coefficient would be 22.6 pC/N. A plate's largest voltage coefficient g is less sensitive, and is 75.0 mV m/N in size, with the field along (x, y, z) = (0.71, 0.55, 0.44). The hydrostatic coefficient, which is the polarisation that an equal pressure on all sides gives, is less sensitive, and is 1.2 pC/N in size. For a field along the polar axis, in whichever sense gives the larger result, the least of the three principal strain coefficients is −3.4 pC/N.", "Those oversensitive figures came out as follows: the shear k² 8.0%, e₃₁,f²/ε 11.6 GPa, the largest longitudinal d 8.9 pC/N and the largest shear coefficient 33.3 pC/N.", "The remaining notes are on the crystal's structure and ground state.", "Learned potentials relaxed some other structures of this formula and put them higher, and DFT didn't calculate them, so one may still be lower."]}, "run_times": {"this_property": ["r²SCAN DFPT Γ-point phonons, permittivity and Born charges with their ground state (24 atoms, 45 k-points, further k-points of its own for the field's response): 67 s on 16 vCPUs (AMD EPYC).", "r²SCAN single point with Berry-phase polarisation, 9 runs (24 atoms, 80 k-points): 10 to 15 s each on 16 vCPUs (AMD EPYC), summing to 1.9 min.", "Together these used 48 vCPU-minutes."]}}